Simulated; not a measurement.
{"formula": "Ta2Pd3Pt4", "space_group": "C2/m", "property": "electric field gradients and quadrupole couplings", "method": {"name": "r²SCAN", "program": "our DFT code", "known_error": "These runs use's own PAW data, which differ from the ground state's."}, "notes": ["The gradients are for atoms at rest. Vzz is the tensor's principal value of largest size. A coupling is the size of eQVzz/h, for the isotope's tabulated quadrupole moment Q (Stone, IAEA, INDC(NDS)-0833, 2021). A site's number counts its element's sites in the structure's order.", "Spin–orbit coupling is left out, which can move the gradients at and beside Ta and Pt. In our tests it moved some heavy elements' by next to nothing, and Bi's in Bi₂Se₃ by over half."], "caution": "Some of these results are doubtful; see the notes after them.", "structure": {"cell": {"a": 8.856, "b": 3.936, "c": 8.359, "beta": 108.11}, "sites": [["Ta", "4i", 0.3308, 0, 0.7726], ["Pd", "2a", 0, 0, 0], ["Pd", "4i", 0.3313, 0, 0.4441], ["Pt", "4i", 0.0013, 0, 0.3276], ["Pt", "4i", 0.3326, 0, 0.1086]], "relaxed_in": "r²SCAN", "starting_structure": "a calculated one from the Alexandria database"}, "values": {"sites": {"Ta": {"Vzz_1e21_V_per_m2": 7.85, "asymmetry": 0.98, "isotope": "181Ta", "quadrupole_coupling_size_MHz": 601, "highest_NQR_line_MHz": 116}, "Pd1": {"Vzz_1e21_V_per_m2": -9.35, "asymmetry": 0.18, "isotope": "105Pd", "quadrupole_coupling_size_MHz": 149, "highest_NQR_line_MHz": 44.5}, "Pd2": {"Vzz_1e21_V_per_m2": 4.38, "asymmetry": 0.99, "isotope": "105Pd", "quadrupole_coupling_size_MHz": 70.0, "highest_NQR_line_MHz": 18.6}, "Pt1": {"Vzz_1e21_V_per_m2": 5.89, "asymmetry": 0.83, "Vzz_axis": "at 25° to its shortest bond (to Pd)"}, "Pt2": {"Vzz_1e21_V_per_m2": 6.52, "asymmetry": 0.35, "Vzz_axis": "at 88° to its shortest bond (to Pt)"}}}, "ground_state": {"method": "r²SCAN", "program": "our DFT code", "energy_above_hull_meV_per_atom": 34, "magnetic_order": "none"}, "notes_on_the_results": {"notes": ["By Löwdin's projections in our DFT code, Pt1's d orbitals hold 8.94 electrons, and dxy + dx²−y² − (dxz + dyz)/2 − dz² is +0.05, with z along the axis of Vzz; Pt2's d orbitals hold 8.93 electrons, and dxy + dx²−y² − (dxz + dyz)/2 − dz² is 0.00, with z along the axis of Vzz. These counts move charge from anions to cations, so they compare only between sites with like neighbours, and to about 0.03 electron. A positive imbalance makes Vzz more positive, but uneven p orbitals, which aren't counted, often outweigh it.", "The gradient at Pd1, Pd2, Pt1 and Pt2 is what is left of large parts that cancel. In our repeats of gradients over 0.3 × 10²¹ V/m² that passed our other checks, our DFT code's and VASP's sizes differed by over a quarter at 3 of 36 sites of Pd.", "At Ta, Pd1 and Pd2, a coarser mesh of k-points may change the gradient by up to a quarter, or by 0.04 × 10²¹ V/m² where it is small.", "We haven't compared a gradient at Pt1 and Pt2 with measurement, so the known error doesn't cover it.", "Where the asymmetry is near 1, Vzz's sign and axis say little."]}, "run_times": {"this_property": ["Our DFT code, r²SCAN single point with electric field gradients (9 atoms, 3,072 k-points): 2.4 min on 16 vCPUs (Intel Xeon).", "Our DFT code, r²SCAN single point with electric field gradients on a coarser k-mesh as a check (9 atoms, 1,512 k-points): 85 s on 4 vCPUs (Intel Xeon).", "Our DFT code, r²SCAN single point (9 atoms, 675 k-points): 16 s on 16 vCPUs (AMD EPYC).", "Together these used 48 vCPU-minutes."]}}